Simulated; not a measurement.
{"formula": "BiOsSe", "space_group": "P2_1/c", "property": "band gap under pressure", "method": {"name": "r²SCAN, from cells of slightly less and more volume with the shape and atoms relaxed, at 0 K", "program": "dft", "known_error": "In our tests of r²SCAN on nine mostly stiff crystals without moments, the gap's dE/d ln V was on average 1.0 eV from the measured one and its dE/dP 7 meV per GPa, though a soft crystal's error per GPa can be many times that."}, "notes": ["The slopes leave out spin–orbit coupling, which can change them."], "caution": "The crystal's structure or ground state is in some doubt; see the notes after the results.", "structure": {"cell": {"a": 6.573, "b": 6.451, "c": 6.587, "beta": 113.2}, "sites": [["Bi", "4e", 0.1444, 0.1379, 0.3771], ["Os", "4e", 0.2966, 0.513, 0.3029], ["Se", "4e", 0.353, 0.635, 0.6782]], "relaxed_in": "r²SCAN", "starting_structure": "a calculated one from the Materials Project"}, "values": {"gap_slope_with_pressure_meV_per_GPa": 19.5, "gap_slope_with_log_volume_eV": -2.55, "least_direct_gap_slope_with_log_volume_eV": -2.31, "hydrostatic_bulk_modulus_GPa": 130}, "ground_state": {"method": "r²SCAN", "program": "dft", "energy_above_hull_meV_per_atom": 205, "band_gap_eV": 0.71, "band_gap_with_spin_orbit_eV": 0.62, "magnetic_order": "none"}, "notes_on_the_results": {"notes": ["With 2% less and more volume (steps of 0.02 in ln V), and the shape and atoms relaxed, the pressure changes by +2.74 and −2.47 GPa, which is a bulk modulus of 130 GPa. Each 1% of volume changes a by 0.35%, b by 0.29% and c by 0.34%, and the angles too.", "The r²SCAN gap changes by +52 meV when squeezed and by −50 meV when stretched, so dE/d ln V is −2.55 eV and dE/dP is 19.5 meV per GPa.", "The least direct gap changes by +47 meV when squeezed and by −45 meV when stretched, so its dE/d ln V is −2.31 eV and its dE/dP is 17.7 meV per GPa.", "The remaining notes are on the crystal's structure and ground state.", "Spin–orbit coupling narrows the gap in r²SCAN little, if at all. In our tests on such compounds of Pb, Bi or Po, that gap was typically 20 to 30% narrower than HSE06's, which may itself be too wide."]}, "run_times": {"this_property": ["r²SCAN relaxation in a fixed cell, 7 runs (12 atoms, 150 k-points): from 11 s (3 steps) to 33 s (6 steps) on 16 vCPUs, summing to 2.7 min.", "r²SCAN single point with band energies, 3 runs (12 atoms, 96 k-points, bands at 62 k-points): 7 to 8 s each on 16 vCPUs (AMD EPYC), summing to 22 s.", "Together these used 49 vCPU-minutes."]}}